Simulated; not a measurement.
{"formula": "PrPt3B", "space_group": "P4mm", "property": "Raman spectrum", "method": {"name": "harmonic modes at Γ, from force constants by perturbation theory in r²SCAN", "program": "Our DFT code, with our own scripts for the modes and their symmetries", "known_error": "In our tests on 8 metals, half of 23 measured Raman lines were met within 2.1%, but three were 13 to 15% off."}, "notes": ["Only a few kinds of bond are examined in naming a mode's motion, so it may also stretch others.", "The lines' areas aren't calculated.", "The k-points can move a metal's low modes far: in our tests a denser mesh raised one by half in one metal, and made a large imaginary one real in another.", "Our tests of these vibrations against measurement had no crystal with a partly filled 4f shell in the core.", "The values leave out spin–orbit coupling.", "The remaining notes are on the crystal's structure and ground state.", "Pr is calculated as trivalent, with its 4f electrons held in the core, so their moment and levels are left out. Its PAW file is pslibrary's, regenerated with an added f projector that was set by agreement with VASP.", "The ground state's values with spin–orbit coupling are our DFT code's without it, plus the changes that VASP finds in r²SCAN, since our DFT code can't add it with our PAW files that hold 4f electrons in the core."], "caution": "Some of these results are doubtful; see the notes after them.", "structure": {"cell": {"a": 4.036, "c": 5.092}, "sites": [["Pr", "1a", 0, 0, 0], ["Pt", "1b", 0.5, 0.5, 0.116], ["Pt", "2c", 0.5, 0, 0.5165], ["B", "1b", 0.5, 0.5, 0.7028]], "relaxed_in": "r²SCAN", "starting_structure": "a measured one from the Crystallography Open Database"}, "values": {"lines_allowed_by_symmetry": 8, "strongest_line_cm-1": null, "strongest_line_percent_of_area": null, "strongest_line_efficiency_1e-9_per_cm_per_sr": null, "total_efficiency_1e-9_per_cm_per_sr": null, "lines": [{"frequency_cm-1": 81, "symmetry": "E", "kinetic_energy_and_motion": "Pt 74%, Pr 25%"}, {"frequency_cm-1": 88, "symmetry": "A1", "kinetic_energy_and_motion": "Pr 70%, Pt 29%"}, {"frequency_cm-1": 126, "symmetry": "B1", "kinetic_energy_and_motion": "Pt 100%"}, {"frequency_cm-1": 135, "symmetry": "E", "kinetic_energy_and_motion": "Pt 81%, Pr 18%"}, {"frequency_cm-1": 148, "symmetry": "A1", "kinetic_energy_and_motion": "Pt 89%"}, {"frequency_cm-1": 157, "symmetry": "E", "kinetic_energy_and_motion": "Pt 62%, Pr 37%"}, {"frequency_cm-1": 410, "symmetry": "E", "kinetic_energy_and_motion": "B 97%; stretches Pt–B"}, {"frequency_cm-1": 559, "symmetry": "A1", "kinetic_energy_and_motion": "B 97%; stretches Pt–B"}], "optical_modes_by_where_symmetry_allows_them": {"Raman": "B1", "Raman and infrared": "3A1 + 4E"}}, "ground_state": {"method": "r²SCAN", "program": "our DFT code", "energy_above_hull_meV_per_atom": 0, "magnetic_order_without_4f_moments": "none"}, "notes_on_the_results": {"notes": ["In r²SCAN the crystal has no gap, so any laser would be in resonance.", "A separate calculation of its harmonic spectrum, by frozen waves, found no imaginary mode at its own wavevectors."]}, "run_times": {"this_property": ["Our DFT code, r²SCAN DFPT Γ-point phonons with their ground state (5 atoms, 1,008 k-points): 6.3 min on 16 vCPUs (Intel Xeon)."]}}